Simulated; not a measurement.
{"formula": "(H3O)Al(H5O2)F5·2H2O", "space_group": "Pc", "property": "surface energy and band edges", "of": {"face": "(1 1 0)", "terminations": ["HF (out of H3OF2), with H (out of 3 H) at 0.16 Å, H2O3F4 (out of H2O4F4) at 0.96 Å, half a plane of H at 1.33 Å and HAl at 1.45 Å beneath it as cut", "half a plane of H, with O (out of H2O4F4) at 0.57 Å, 2 H (out of 3 H) at 1.09 Å, H2OF (out of H3OF2) at 1.41 Å and HO at 1.59 Å beneath it as cut"]}, "method": {"name": "r²SCAN+rVV10 on a slab", "program": "dft"}, "notes": ["The cut isn't flat, but goes round some atoms.", "The slab's two sides differ, so its energy and stress are their means, and any pair of numbers is in the order of the terminations.", "The slab is bare and stoichiometric. A learned potential (PET-OMat) chose its cut.", "The remaining notes are on the crystal's structure and ground state.", "The gap in r²SCAN+rVV10 is typically 20 to 30% too narrow, by our tests."], "caution": "Some of these results are doubtful; see the notes after them.", "structure": {"cell": {"a": 7.798, "b": 3.635, "c": 13.51, "beta": 108.46}, "sites": [["Al", "2a", -0.0009, 0.017, 0.0008], ["O", "2a", 0.1544, 0.3878, 0.7855], ["O", "2a", 0.4704, 0.3087, 0.1751], ["O", "2a", 0.5001, 0.3542, 0.4966], ["O", "2a", 0.5375, 0.3173, 0.8339], ["O", "2a", 0.8506, 0.3864, 0.216], ["H", "2a", 0.1671, 0.2188, 0.7307], ["H", "2a", 0.1678, 0.2412, 0.8497], ["H", "2a", 0.3463, 0.2109, 0.1543], ["H", "2a", 0.3911, 0.2003, 0.4792], ["H", "2a", 0.4849, 0.4365, 0.1142], ["H", "2a", 0.5065, 0.4831, 0.7632], ["H", "2a", 0.5217, 0.4548, 0.8956], ["H", "2a", 0.606, 0.1915, 0.519], ["H", "2a", 0.6623, 0.2133, 0.8515], ["H", "2a", 0.8336, 0.2431, 0.1509], ["H", "2a", 0.8326, 0.2178, 0.2692], ["H", "2a", 1.003, 0.4964, 0.251], ["F", "2a", 0.1501, 0.0231, 0.1316], ["F", "2a", 0.1887, 0.0199, 0.952], ["F", "2a", 0.8067, 0.0243, 0.0477], ["F", "2a", 0.8437, 0.0244, 0.8693], ["F", "2a", 0.9975, 0.4809, 0.4997]], "relaxed_in": "r²SCAN+rVV10", "starting_structure": "a calculated one from the Materials Project", "slab": {"atoms": 276, "thickness_A": 19.6, "surface_cell": {"a": 8.6, "b": 13.51, "gamma": 106.7}}}, "values": {"mean_surface_energy_J_per_m2": null, "ionisation_energy_eV": null, "electron_affinity_eV": null}, "ground_state": {"method": "r²SCAN+rVV10", "program": "dft", "energy_above_hull_meV_per_atom": 0, "magnetic_order": "none"}, "notes_on_the_results": {"notes": ["As cut, the slab has an electric field inside, from a polar cut or from charge that passes between its sides, and it wasn't relaxed. Another termination of this face needn't have one. Such a field tilts a slab's levels, and makes its energy depend on its thickness. So its figures are unreliable, and none is given as a value.", "The cut breaks 1.8 Al–F (1.83 Å) bonds per nm², besides 4.5 H–F (1.52 to 1.61 Å) contacts and 2.7 H···F (1.59 to 1.70 Å) hydrogen bonds, for the two new faces together."], "on_the_method": {"known_error": "None applies, since it gives no value."}}, "run_times": {"this_property": ["The learned potential PET-OMat, first guess at the structure, which DFT may not use (46 atoms): 18 s on 4 vCPUs (AMD EPYC).", "The learned potential PET-OMat, screening and relaxations of candidate slabs, 7 runs: from 18 s (at most 128 atoms) to 25 min (at most 200 atoms, 8 faces) on 16 vCPUs, summing to 65 min.", "r²SCAN+rVV10 single point, 29 runs: from 10 s (46 atoms, 36 k-points) to 15 min (276 atoms, 28 k-points, cell with vacuum) on 16 vCPUs, summing to 68 min.", "r²SCAN+rVV10 relaxation in a fixed cell, 6 runs (cell with vacuum): from 75 s (92 atoms, 5 k-points, 21 steps) to 3.7 min (230 atoms, 6 k-points, 10 steps) on 16 vCPUs (Intel Xeon), summing to 13 min.", "r²SCAN+rVV10 single point with band energies, 4 runs: from 8 s (46 atoms, 18 k-points, bands at 1 k-point) to 5.3 min (230 atoms, 6 k-points, bands at 17 k-points, cell with vacuum) on 16 vCPUs (Intel Xeon), summing to 11 min.", "HSE06 single point with band energies (46 atoms, 18 k-points, bands at 1 k-point): 45 s on 16 vCPUs (Intel Xeon).", "HSE06 single point, 3 runs (cell with vacuum): from 74 s (138 atoms, 2 k-points) to 95 s (92 atoms, 4 k-points) on 16 vCPUs (Intel Xeon), summing to 4.3 min.", "Together these used 43 vCPU-hours.", "These runs were for 9 cuts of its faces together."]}}